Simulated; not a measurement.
{"formula": "BaGa2Ge2O8", "space_group": "P2_1/c", "property": "point defect", "of": {"defect": "Co on Ga's site", "site": ["Ga", "4e", 0.4328, 0.0798, 0.7288]}, "method": {"name": "r²SCAN supercell at one k-point, searched from several starting structures in PBEsol, relaxed in VASP, given its energies by single points in our DFT code, corrected for its size, and set against HSE06's band edges", "program": "VASP 6.6.1 for the supercells' structures, with our DFT code for their energies, our DFT code for the band edges and the permittivity, and pydefect 0.10.1 for the correction", "known_error": "Twenty-nine levels of Ti to Cu, nearly all in tetrahedral semiconductors, were 0.2 eV from measured ones on average, but both in gaps of over 3.5 eV were 0.8 too high; formation energies were 0.5 eV off for Schottky and Frenkel pairs, nearly all in halides, and a like calculation of neutral oxygen vacancies was 0.8 eV off. All those tests but the oxygen vacancies' had VASP's energies for the supercells, and not our DFT code's. The cells weren't relaxed again in our DFT code, which would usually change the energies only slightly. A capture's relaxation and emission peak are more sensitive to that."}, "notes": ["An electron that might trap itself beside it wasn't sought. Only the nearest neighbours are listed, so longer bonds may be left out. HSE06 often makes so wide a gap too narrow, by a few tenths of an eV or, in the widest, by over 2 eV, so levels may lie further from one edge or both than is given, and one just inside the true gap may be missed. The edges' error also passes into the formation energies of charged states, and of those with a shallow or localised carrier.", "The remaining notes are on the crystal's structure and ground state.", "The gap in r²SCAN is typically 20 to 30% too narrow, by our tests."], "caution": "Some of these results are doubtful; see the notes after them.", "structure": {"cell": {"a": 8.794, "b": 9.954, "c": 9.372, "beta": 90.32}, "sites": [["Ba", "4e", 0.2499, 0.0879, 0.1087], ["Ga", "4e", 0.0712, 0.6919, 0.0615], ["Ga", "4e", 0.4328, 0.0798, 0.7288], ["Ge", "4e", 0.0628, 0.0835, 0.7355], ["Ge", "4e", 0.4386, 0.6961, 0.065], ["O", "4e", 0.006, 0.0771, 0.3027], ["O", "4e", 0.0587, 0.6336, 0.6257], ["O", "4e", 0.0629, 0.1916, 0.5898], ["O", "4e", 0.2447, 0.0879, 0.8137], ["O", "4e", 0.2609, 0.6433, 0.0065], ["O", "4e", 0.4297, 0.1906, 0.5746], ["O", "4e", 0.4411, 0.6363, 0.624], ["O", "4e", 0.4928, 0.0896, 0.2992]], "relaxed_in": "r²SCAN", "starting_structure": "a measured one from the Crystallography Open Database"}, "values": {"host_band_gap_eV": 5.32, "stable_charges": [1, 0, -1], "further_charges_may_be_stable": true, "transition_levels": [{"charges": "+1/0", "above_valence_band_eV": 1.83, "below_conduction_band_eV": 3.49}, {"charges": "0/-1", "above_valence_band_eV": 3.62, "below_conduction_band_eV": 1.7}], "formation_energy_with_fermi_level_at_valence_band_top_eV": {"+2": -0.86, "+1": -1.0, "0": 0.82, "-1": 4.44}, "formation_energy_with_fermi_level_in_mid_gap_eV": 0.82, "growth_for_these_energies": {"favours_the_defect": "most", "chemical_potentials_from_elements_at_0_K_eV": {"Co": -1.72, "Ga": -3.67}, "in_equilibrium_with": ["O₂ gas at 1000 K and 1 bar", "solid BaGe₄O₉ from the Materials Project", "solid Co₃O₄ from the Materials Project", "solid BaGeO₃ from OQMD"]}, "unpaired_electrons": {"+1": 5, "0": 4, "-1": 3}, "capture_of_a_carrier": {"charge_before": 1, "captures": "electron", "zero_phonon_line_eV": 3.49, "relaxation_energy_eV": 0.86, "mean_phonon_energy_meV": 82, "huang_rhys_factor": 10.5, "classical_barrier_to_nonradiative_capture_eV": 2.02, "emission_peak_if_radiative_eV": 2.64, "emission_width_at_300_K_eV": 0.65}}, "ground_state": {"method": "r²SCAN", "program": "our DFT code", "energy_above_hull_meV_per_atom": 0, "magnetic_order": "none"}, "notes_on_the_results": {"notes": ["Charges from +2 to −2 were calculated, in a supercell of 104 atoms whose images lie 12.8 Å apart. There, at one mean-value k-point, away from Γ, VASP relaxed 30 defect structures with PBEsol, and then, with r²SCAN, the best at each charge that the defect held. A relaxation stops, often at its first step in the second functional, once it is predicted to gain under 4 meV more in the first or 8 meV in the second, and that gain is counted. One that runs out of steps may have up to 50 meV left. The size correction (after Kumagai and Oba) uses a static permittivity of 7.1 to 7.3 by axis. Of two sites it is on the one that is lowest at a charge of 0, by 0.20 eV in PBEsol. Its other charges were started only there, and on another site its levels may differ.", "Aligned by the mean electrostatic potential, HSE06's valence-band top lies 0.83 eV below r²SCAN's, and its conduction-band bottom 0.38 eV above r²SCAN's, whose gap is 4.11 eV with the supercell's settings. Unless it is said below, a deep level stays put while those edges move, so its depth changes by that edge's shift.", "The formation energies and levels are from single points in our DFT code with r²SCAN, at the same k-point, on the structures that VASP relaxed: the perfect cell's and the defect's at charges of +2, +1, 0, −1 and −2. The elements' energies are our DFT code's too, as the chemical potentials are. The structures, the spins, the orbitals that decide which states count and the relaxation that follows a capture are VASP's. So are r²SCAN's own gap and band edges above.", "At a charge of 0, with four unpaired electrons and 78% of the atoms' spin on one Co, it has 4 O at 1.81 to 1.87 Å, where Ga had 4 O at 1.82 to 1.85 Å. At a charge of −1, with three unpaired electrons and 91% of the atoms' spin on one Co, it has 4 O at 1.89 to 1.98 Å, where Ga had 4 O at 1.82 to 1.85 Å. At a charge of +1, with five unpaired electrons and 67% of the atoms' spin on one Co, it has 4 O at 1.77 to 1.80 Å, where Ga had 4 O at 1.82 to 1.85 Å.", "At a charge of +1 the defect can capture an electron from the conduction-band bottom, which frees 3.49 eV. The atoms then move, by 2.4 amu^½ Å in mass-weighted distance, and give 0.86 eV to phonons, so the emission peaks at 2.64 eV. Of that relaxation, 0.35 eV is the correction for the cell's size, mostly for the ions' polarisation beyond it. The motion and its forces are only those within the cell. By the forces that set off that motion, the phonons' mean energy is 82 meV, and so the Huang–Rhys factor is 11. That makes the band 0.62 eV wide at half its height in the cold, and 0.65 eV at 300 K. The two states' parabolas cross 2.0 eV up, which is the classical barrier to capture without light. Any error in HSE06's gap passes into these energies. Stiff modes rule the phonons' mean energy, so the Huang–Rhys factor is a lower bound. This isn't the light of a transition within Co's own d or f shells, which wasn't calculated. In our tests in GaN, this method's emission peaks were 0.15 to 0.9 eV too low.", "Where Co has a partly filled d or f shell, its levels are less sure, since r²SCAN misplaces such a shell. At a charge of −2 a state with four unpaired electrons lay lowest in PBEsol, but had some of its charge in a band. So the one that was kept, with two unpaired electrons, may be an excited state, and that charge more stable than it seems.", "With the Fermi level at the valence-band top, the formation energy is 10.87 eV at a charge of −2. By these runs that charge is never stable, and in a larger cell the defect may not keep it.", "O₂ is taken as no richer than at 1000 K and 1 bar, and all else is at 0 K. With the Fermi level less than 1.00 eV above the valence-band top, or less than 0.88 eV below the conduction-band bottom, its energy is below zero, so it would form until it had pushed the Fermi level back.", "The remaining notes are on the crystal's structure and ground state.", "An estimate puts this formula's other structure higher. It rests on a stored DFT result in our DFT code's r²SCAN+rVV10, shifted by a fit to the scale of our DFT code's r²SCAN. Only the shift depends on a structure that a learned potential relaxed."]}, "run_times": {"this_property": ["Our DFT code, r²SCAN single point (52 atoms, 16 k-points): 18 s on 16 vCPUs (AMD EPYC).", "Our DFT code, r²SCAN single point, 6 runs (104 atoms, 1 k-point): from 62 s to 11 min (spin-polarised, charged cell) on 4 vCPUs (Intel Xeon), summing to 30 min.", "Our DFT code, HSE06 single point with band energies (52 atoms, 8 k-points, bands at 1 k-point): 3.6 min on 32 vCPUs (AMD EPYC).", "Our DFT code, r²SCAN single point with band energies (52 atoms, 24 k-points, bands at 4 k-points): 23 s on 16 vCPUs (AMD EPYC).", "Our DFT code, r²SCAN DFPT Γ-point phonons, permittivity and Born charges with their ground state (52 atoms, 16 k-points, further k-points of its own for the field's response): 4.8 min on 16 vCPUs (AMD EPYC).", "pydefect, finite-size charge corrections, 31 runs: 2 to 3 s each on 4 vCPUs, summing to 71 s.", "Its runs, timed or not, include those on the perfect crystal, and any on an element, but not those behind its hull of competing phases."]}}